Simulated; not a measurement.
{"formula": "Ag3PdSc3O8", "space_group": "C2/m", "property": "phonon spectrum", "method": {"name": "harmonic phonons by finite displacements in r²SCAN", "program": "The DFT code for the forces and phonopy 4.13 for the interpolation, with our own scripts for the force constants and sums", "known_error": "In our tests of r²SCAN on insulators without moments, the highest optical frequency at Γ, without any longitudinal shift, was typically 1.3% from the measured one (91 crystals) and the entropy at 298 K 1.2% (62), with nine in ten within about 6 and 4%, but one soft polar mode was 30% too low."}, "notes": ["The force constants are from frozen waves at 6 distinct wavevectors, on a superlattice that is at least 12 Å across.", "The LO–TO splitting is from Born charges and ε∞ found by perturbation theory with r²SCAN.", "The optical frequencies at Γ are without the shift of the longitudinal modes.", "The sums over the modes are given whether or not the crystal survives to each temperature, and leave out anharmonicity and thermal expansion.", "An instability between the calculated wavevectors could be missed, as could a weak one to a uniform strain.", "The Debye temperature is that of a Debye spectrum with the same mean frequency, and can lie far from the usual one, which rests on the sound waves.", "The dispersion's lines are in the reciprocal axes of the conventional cell, and run from Γ up to the wave that doubles the primitive cell. A point with * is interpolated, which is least sure for the lowest branches, and can make a real mode imaginary. At ζ = 0 the longitudinal modes have their shift for that direction.", "Wavevectors q are in the reciprocal axes of the conventional cell.", "The remaining notes are on the crystal's structure and ground state.", "r²SCAN puts Cu's and Ag's filled d levels too high, so such a compound's gap is typically 0.8 to 1.5 eV too narrow, and can close."], "values": {"has_imaginary_modes": false, "highest_frequency_cm-1": 643, "optical_frequencies_at_gamma_cm-1": [55, 57, 60, 71, 73, 78, 123, 126, 132, 167, 176, 195, 210, 217, 252, 330, 353, 360, 374, 374, 375, 387, 390, 392, 408, 415, 424, 442, 449, 453, 458, 469, 480, 491, 499, 538, 544, 547, 571, 585, 592, 608], "highest_longitudinal_frequency_at_gamma_cm-1": 643, "frequencies_at_zone_boundary_cm-1": {"q = (0, 0, 1/2)": [20, 26, 55, 57, 62, 67, 68, 78, 124, 149, 158, 160, 167, 167, 170, 200, 201, 210, 318, 341, 357, 370, 374, 384, 384, 390, 393, 399, 403, 415, 444, 452, 458, 464, 471, 495, 504, 513, 538, 543, 550, 567, 595, 621, 636], "q = (1/2, 1/2, 0)": [44, 51, 54, 65, 66, 66, 79, 92, 132, 134, 145, 153, 179, 192, 202, 224, 252, 280, 282, 293, 367, 369, 369, 388, 394, 402, 402, 411, 420, 431, 438, 446, 462, 470, 477, 506, 514, 529, 544, 546, 561, 571, 582, 593, 609], "q = (1, 0, 1/2)": [49, 54, 55, 60, 62, 70, 78, 88, 130, 139, 156, 157, 171, 195, 199, 243, 255, 261, 285, 300, 352, 360, 373, 382, 397, 399, 400, 405, 435, 435, 440, 442, 459, 466, 481, 510, 522, 526, 539, 539, 556, 577, 598, 602, 608], "q = (1/2, 1/2, 1/2)": [54, 57, 60, 63, 66, 72, 109, 110, 121, 134, 136, 146, 175, 201, 204, 225, 254, 262, 280, 288, 362, 367, 367, 382, 394, 401, 407, 415, 426, 433, 435, 440, 459, 473, 478, 506, 511, 525, 539, 543, 566, 569, 577, 601, 630], "q = (1, 0, 0)": [55, 56, 61, 64, 64, 75, 108, 108, 120, 132, 133, 162, 180, 185, 188, 207, 261, 273, 286, 291, 353, 363, 379, 384, 396, 398, 406, 407, 425, 428, 431, 444, 468, 470, 477, 517, 524, 526, 533, 548, 565, 569, 580, 598, 608]}, "dispersion_cm-1": {"(ζ, 0, 0)": {"ζ = 0": [0, 0, 0, 55, 57, 60, 71, 74, 78, 123, 127, 132, 167, 176, 199, 210, 219, 252, 332, 353, 374, 374, 375, 379, 387, 390, 405, 415, 424, 442, 442, 453, 459, 466, 480, 491, 492, 517, 538, 544, 563, 571, 585, 608, 617], "ζ = 1/2*": [45, 48, 56, 60, 61, 64, 73, 83, 117, 125, 131, 153, 165, 189, 195, 216, 216, 251, 314, 326, 358, 361, 382, 385, 396, 396, 411, 411, 424, 429, 434, 451, 465, 468, 476, 500, 512, 512, 540, 544, 569, 578, 580, 598, 612], "ζ = 1": [55, 56, 61, 64, 64, 75, 108, 108, 120, 132, 133, 162, 180, 185, 188, 207, 261, 273, 286, 291, 353, 363, 379, 384, 396, 398, 406, 407, 425, 428, 431, 444, 468, 470, 477, 517, 524, 526, 533, 548, 565, 569, 580, 598, 608]}, "(0, ζ, 0)": {"ζ = 0": [0, 0, 0, 55, 57, 59, 71, 73, 78, 124, 126, 132, 167, 176, 195, 215, 217, 252, 330, 357, 360, 374, 374, 387, 390, 392, 403, 408, 424, 440, 442, 449, 453, 469, 480, 491, 499, 538, 544, 547, 571, 584, 587, 592, 608], "ζ = 1/2*": [45, 53, 55, 58, 64, 67, 69, 117, 126, 135, 141, 174, 183, 186, 200, 207, 232, 281, 283, 321, 352, 367, 376, 377, 399, 402, 409, 416, 422, 424, 428, 446, 465, 470, 480, 494, 529, 530, 542, 553, 557, 579, 583, 591, 607], "ζ = 1": [55, 56, 61, 64, 64, 75, 108, 108, 120, 132, 133, 162, 180, 185, 188, 207, 261, 273, 286, 291, 353, 363, 379, 384, 396, 398, 406, 407, 425, 428, 431, 444, 468, 470, 477, 517, 524, 526, 533, 548, 565, 569, 580, 598, 608]}, "(0, 0, ζ)": {"ζ = 0": [0, 0, 0, 55, 57, 60, 71, 73, 78, 123, 127, 134, 167, 176, 195, 210, 222, 252, 330, 353, 362, 374, 374, 375, 387, 390, 392, 408, 415, 424, 442, 451, 453, 459, 469, 480, 491, 499, 538, 544, 566, 571, 585, 608, 643], "ζ = 1/4*": [13, 16, 56, 61, 62, 67, 72, 74, 90, 131, 132, 141, 166, 172, 193, 206, 212, 237, 323, 346, 359, 371, 374, 379, 386, 390, 396, 398, 409, 419, 446, 448, 458, 458, 472, 486, 501, 502, 541, 543, 561, 565, 591, 615, 640], "ζ = 1/2": [20, 26, 55, 57, 62, 67, 68, 78, 124, 149, 158, 160, 167, 167, 170, 200, 201, 210, 318, 341, 357, 370, 374, 384, 384, 390, 393, 399, 403, 415, 444, 452, 458, 464, 471, 495, 504, 513, 538, 543, 550, 567, 595, 621, 636]}}, "density_of_states": {"bin_width_cm-1": 40, "percent_of_modes": [1, 14, 4, 7, 7, 5, 2, 3, 3, 10, 12, 9, 5, 8, 7, 3, 0]}, "mean_frequency_cm-1": 328, "mean_frequency_by_element_cm-1": {"Ag": 105, "Pd": 248, "Sc": 271, "O": 443}, "debye_temperature_of_the_mean_frequency_K": 629, "widest_gap_cm-1": 0, "zero_point_energy_meV_per_atom": 61.0, "vibrational_free_energy_meV_per_atom": {"50 K": 60, "100 K": 58, "200 K": 46, "298 K": 27, "600 K": -69, "1000 K": -252}, "vibrational_entropy_J_per_K_mol_atoms": {"50 K": 2.7, "100 K": 7.0, "200 K": 15.3, "298 K": 22.4, "600 K": 37.7, "1000 K": 49.9}, "isochoric_heat_capacity_J_per_K_mol_atoms": {"50 K": 4.3, "100 K": 8.5, "200 K": 15.7, "298 K": 19.7, "600 K": 23.4, "1000 K": 24.4}, "isochoric_specific_heat_at_298_K_J_per_g_K": 0.426, "mean_on_site_force_constant_N_per_m": {"Ag": 123, "Pd": 521, "Sc": 238, "O": 198}, "rms_displacement_along_one_axis_at_298_K_Å": {"Ag": 0.125, "Pd": 0.073, "Sc": 0.089, "O": 0.089}, "rms_displacement_along_one_axis_at_0_K_Å": {"Ag": 0.046, "Pd": 0.031, "Sc": 0.043, "O": 0.054}, "rms_displacement_by_axis_at_298_K_Å": {"Ag": {"a": 0.14, "b": 0.133, "c": 0.105}, "Pd": {"a": 0.063, "b": 0.062, "c": 0.081}, "Sc": {"a": 0.071, "b": 0.069, "c": 0.103}, "O": {"a": 0.084, "b": 0.081, "c": 0.094}}}, "structure": {"cell": {"a": 10.95, "b": 6.285, "c": 7.523, "beta": 124.53}, "sites": [["Ag", "2a", 0, 0, 0], ["Ag", "4e", 0.25, 0.25, 0], ["Pd", "2d", 0, 0.5, 0.5], ["Sc", "2c", 0, 0, 0.5], ["Sc", "4f", 0.25, 0.25, 0.5], ["O", "4i", 0.0998, 0, 0.3344], ["O", "4i", 0.4004, 0, 0.6601], ["O", "8j", 0.1451, 0.2582, 0.6685]], "relaxed_in": "r²SCAN", "starting_structure": "a calculated one from the Alexandria database"}, "ground_state": {"method": "r²SCAN", "program": "dft", "energy_above_hull_meV_per_atom": 70, "magnetic_order": "none"}, "notes_on_the_results": {"notes": ["The zone's boundary is listed only where a wave doubles the cell. The softest mode there has 36% of its kinetic energy on Sc, 35% on O and 29% on Pd, and moves the atoms mostly along a.", "The spectrum has no gap wider than 6 cm⁻¹."]}, "run_times": {"this_property": ["r²SCAN single point (15 atoms, 128 k-points): 51 s on 4 vCPUs (Intel Xeon).", "r²SCAN single point, 127 runs: from 14 s (15 atoms, 128 k-points) to 1.9 min (30 atoms, 64 k-points) on 16 vCPUs, summing to 85 min.", "r²SCAN DFPT permittivity and Born charges with their ground state (15 atoms, 100 k-points, further k-points of its own for the field's response): 50 s on 16 vCPUs (Intel Xeon).", "phonopy, phonon spectrum and thermal properties from given force constants (15 atoms): 24 s on 4 vCPUs (Intel Xeon).", "phonopy, phonon density of states from given force constants (15 atoms): 12 s on 4 vCPUs (Intel Xeon).", "phonopy, phonon dispersion from given force constants (15 atoms): 3 s on 4 vCPUs (Intel Xeon).", "Together these used 23 vCPU-hours."]}}